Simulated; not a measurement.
{"material": "I4₁/amd YSi₂(001) on Pm-3m FeCo(110)", "family": "joints between two conductors", "design": {"substrate": "FeCo", "film": "YSi2", "fit": 1}, "method": "One abrupt interface between two stoichiometric slabs in vacuum, at 0 K, with the film strained to the substrate. Indices are on the axes of each space group's standard setting. Each crystal was relaxed beforehand in r²SCAN+rVV10 in VASP. The learned potential PET-MAD ranked its faces and endings, and with D3 chose the arrangement, and but for magnetic metals and some other magnets set the film's thinning and inner displacements and each slab's far face, which DFT holds as they are. r²SCAN+rVV10 in our DFT code (PAW, 480 eV, dipole correction) relaxed up to 6 Å on each side of the interface, and the same atoms of each slab alone, for up to three pairs of endings. The values are those of the pair with the highest work of separation less the cost of its two cuts, which is the potential's less what the bare slabs gain in DFT.", "check_against_measurements": {"summary": "The works were compared with published values for 30 pairs. The 6 pairs of solid elements, whose values rest on estimated surface energies, were 0.27 J/m² off (root mean square), but the 24 of a metal on a carbide, nitride or boride, mostly measured as liquid drops and then raised by 28% (the median by which the solid metals' calculated surface energies exceed their liquids' measured surface tensions), were 1.3 J/m² too high on average, and their differences hardly beat predicting none (1.15 against 1.26 J/m²). The work functions of 41 faces, nearly all of elements, were 0.31 eV off, and 0.11 eV too low on average. Works between other compounds, and the distance, are unchecked. About a fifth of the library was added after this comparison: most of its magnets, ordered alloys and semimetals, every crystal of over 24 atoms, and those with Pr, Nd or a noble gas.", "properties": {"work of separation": {"bar": "missed, with an error in a change of 1.18 J/m², against a bar of 0.45 and 1.44 for predicting no change", "least_change_taken_as_resolved": "1.45 J/m²"}, "contact potential": {"bar": "missed, with an error in a change of 0.41 eV, against a bar of 0.30 and 0.82 for predicting no change", "least_change_taken_as_resolved": "0.45 eV"}}}, "warnings": ["Nothing tests how far the two crystals would react in time, or whether this interface could be grown. Other faces, endings or oxygen contents can give very different values."], "substrate": {"formula": "FeCo", "space_group": "Pm-3m", "lattice_lengths_A": [2.828, 2.828, 2.828], "face": "(110)", "cells_in_the_ending": 1, "outer_planes_before_relaxing": "FeCo, FeCo at 2.0 Å", "on_the_relaxed_bare_face": "each element's outermost atom lies at a depth of 0.0 Å for Fe and 0.1 Å for Co", "bare_work_function_eV": 5.03}, "film": {"formula": "YSi2", "space_group": "I4_1/amd", "lattice_lengths_A": [3.953, 3.953, 14.593], "face": "(001)", "cells_in_the_ending": 1, "outer_planes_before_relaxing": "Si, Y at 1.2 Å, Si at 2.4 Å", "on_the_relaxed_bare_face": "each element's outermost atom lies at a depth of 0.0 Å for Si and 1.2 Å for Y", "note": "The lattice lengths are the unstrained crystal's, and the bare levels the strained film's.", "bare_work_function_eV": 4.55}, "fit": "3 cells of YSi₂(001) on 4 of FeCo(110), with [1-10] along [001], in 45.2 Å² and 84 atoms; the film is strained by +1.2% and −4.6% in the plane and +2.5% along its normal", "values": {"work_of_separation_J_per_m2": 3.33, "shortest_distance_across_A": 2.16, "contact_potential_eV": -0.48}, "standard_errors": {}, "definitions": {"work_of_separation_J_per_m2": "The energy to part the interface into two relaxed slabs, with the film still strained.", "shortest_distance_across_A": "The shortest distance between an atom of the substrate and one of the film.", "contact_potential_eV": "The film's work function less the substrate's, on the bare faces that join."}, "search": ["the learned potential PET-MAD, with D3's dispersion, relaxed 32 placings, and has a work of separation of 3.67 J/m² for this one", "FeCo ends, before relaxing and in one cell of its face, in FeCo, FeCo at 2.0 Å", "YSi₂ ends, before relaxing and in one cell of its face, in Si, Y at 1.2 Å, Si at 2.4 Å", "the potential has no spin, and was given Cr in place of Fe and Ni in place of Co", "in the search, ferromagnetic FeCo kept its bulk's structure throughout"], "other_endings": [], "bonding": "shortest distance across 2.16 Å (Si–Co, the film's atom first); contacts within 1.17 times their covalent radii and 0.7 Å of both atoms' shortest: Si–Co 8.8 per nm² at 2.16–2.48 Å, Si–Fe 13.3 per nm² at 2.28–2.60 Å, Y–Co 2.2 per nm² at 3.11 Å, Y–Fe 4.4 per nm² at 3.16–3.17 Å", "structure": {"cell_A": [[-5.656, 0.0, 0.0], [-2.828, -7.999, 0.0], [0.0, 0.0, 38.4]], "symbols": "Fe Co Fe Co Fe Co Fe Co Fe Co Fe Co Fe Co Fe Co Fe Co Fe Co Fe Co Fe Co Fe Co Fe Co Fe Co Fe Co Fe Co Fe Co Fe Co Fe Co Fe Co Fe Co Fe Co Fe Co Si Y Si Si Y Si Si Y Si Si Y Si Si Y Si Si Y Si Si Y Si Si Y Si Si Y Si Si Y Si Si Y Si Si Y Si", "substrate_atoms": 48, "positions_from_the_learned_potential_A": [[-5.66, -2.0, 6.74], [-4.24, -4.0, 6.74], [-5.66, -4.0, 8.74], [-4.24, -2.0, 8.74], [-5.66, -2.0, 10.74], [-4.24, -4.0, 10.74], [-5.66, -4.0, 12.74], [-4.24, -2.0, 12.74], [-5.66, -2.0, 14.73], [-4.24, -4.0, 14.73], [-5.66, -4.0, 16.73], [-4.24, -2.0, 16.73], [-2.83, -2.0, 6.74], [-1.41, -4.0, 6.74], [-2.83, -4.0, 8.74], [-1.41, -2.0, 8.74], [-2.83, -2.0, 10.74], [-1.41, -4.0, 10.74], [-2.83, -4.0, 12.74], [-1.41, -2.0, 12.74], [-2.83, -2.0, 14.73], [-1.41, -4.0, 14.73], [-2.83, -4.0, 16.73], [-1.41, -2.0, 16.73], [-5.66, -6.0, 6.74], [-1.41, 0.0, 6.74], [-2.83, 0.0, 8.74], [-4.24, -6.0, 8.74], [-5.66, -6.0, 10.74], [-1.41, 0.0, 10.74], [-2.83, 0.0, 12.74], [-4.24, -6.0, 12.74], [-5.66, -6.0, 14.73], [-1.41, 0.0, 14.73], [-2.83, 0.0, 16.73], [-4.24, -6.0, 16.73], [-2.83, -6.0, 6.74], [-4.24, 0.0, 6.74], [0.0, 0.0, 8.74], [-7.07, -6.0, 8.74], [-2.83, -6.0, 10.74], [-4.24, 0.0, 10.74], [0.0, 0.0, 12.74], [-7.07, -6.0, 12.74], [-2.83, -6.0, 14.73], [-4.24, 0.0, 14.73], [0.0, 0.0, 16.73], [-7.07, -6.0, 16.73], [-3.25, -0.65, 31.66], [-6.07, -5.98, 30.54], [-3.24, -0.65, 29.36], [-7.49, -7.32, 28.08], [-4.66, -7.32, 26.87], [-7.49, -7.32, 25.74], [-6.08, -5.99, 24.43], [-3.26, -0.66, 23.27], [-6.02, -5.98, 22.05], [-4.62, -7.34, 20.8], [-7.37, -7.34, 19.61], [-4.38, -7.38, 18.48], [-6.08, -3.32, 31.66], [-0.42, -0.65, 30.54], [-6.07, -3.32, 29.36], [-1.84, -1.99, 28.08], [-4.66, -1.99, 26.87], [-1.84, -1.99, 25.74], [-0.42, -0.65, 24.43], [-6.1, -3.33, 23.28], [-0.44, -0.67, 22.09], [-4.9, -2.05, 20.7], [-2.25, -1.97, 19.61], [-5.43, -2.03, 18.42], [-3.25, -5.98, 31.66], [-3.25, -3.32, 30.54], [-3.24, -5.98, 29.36], [-4.66, -4.66, 28.08], [-1.84, -4.66, 26.87], [-4.66, -4.66, 25.74], [-3.25, -3.32, 24.43], [-3.23, -5.98, 23.25], [-3.33, -3.3, 22.04], [-1.8, -4.64, 20.83], [-4.52, -4.69, 19.58], [-7.21, -4.61, 18.5]], "relaxed_positions_A": [[-5.66, -2.0, 6.74], [-4.24, -4.0, 6.74], [-5.66, -4.0, 8.74], [-4.24, -2.0, 8.74], [-5.66, -2.0, 10.74], [-4.24, -4.0, 10.74], [-5.66, -4.01, 12.73], [-4.24, -2.0, 12.72], [-5.67, -2.0, 14.7], [-4.26, -4.0, 14.71], [-5.66, -4.0, 16.8], [-4.2, -2.0, 16.55], [-2.83, -2.0, 6.74], [-1.41, -4.0, 6.74], [-2.83, -4.0, 8.74], [-1.41, -2.0, 8.74], [-2.83, -2.0, 10.74], [-1.41, -4.0, 10.74], [-2.83, -4.01, 12.73], [-1.41, -2.0, 12.71], [-2.79, -2.0, 14.68], [-1.42, -4.0, 14.73], [-2.93, -3.97, 16.74], [-1.4, -2.0, 16.69], [-5.66, -6.0, 6.74], [-1.41, 0.0, 6.74], [-2.83, 0.0, 8.74], [-4.24, -6.0, 8.74], [-5.66, -6.0, 10.74], [-1.41, 0.0, 10.74], [-2.83, 0.0, 12.73], [-4.24, -6.0, 12.73], [-5.66, -6.0, 14.75], [-1.42, 0.0, 14.73], [-2.92, -0.03, 16.73], [-4.25, -5.98, 16.69], [-2.83, -6.0, 6.74], [-4.24, 0.0, 6.74], [0.0, 0.0, 8.74], [-7.07, -6.0, 8.74], [-2.83, -6.0, 10.74], [-4.24, 0.0, 10.74], [-0.0, 0.01, 12.73], [-7.07, -6.0, 12.73], [-2.83, -6.0, 14.75], [-4.26, 0.0, 14.72], [-0.01, -0.01, 16.81], [-7.08, -6.01, 16.7], [-3.3, -0.66, 31.82], [-6.12, -5.99, 30.7], [-3.29, -0.66, 29.52], [-7.54, -7.33, 28.24], [-4.71, -7.33, 27.03], [-7.54, -7.33, 25.9], [-6.13, -5.99, 24.59], [-3.3, -0.66, 23.39], [-6.1, -5.99, 22.15], [-4.68, -7.32, 20.84], [-7.47, -7.33, 19.73], [-4.5, -7.36, 18.52], [-6.13, -3.32, 31.82], [-0.47, -0.66, 30.7], [-6.12, -3.32, 29.52], [-1.88, -2.0, 28.24], [-4.71, -1.99, 27.03], [-1.88, -1.99, 25.9], [-0.47, -0.66, 24.59], [-6.13, -3.33, 23.39], [-0.49, -0.67, 22.16], [-4.85, -2.02, 20.76], [-2.14, -1.98, 19.71], [-5.28, -2.02, 18.41], [-3.3, -5.99, 31.82], [-3.29, -3.32, 30.7], [-3.29, -5.99, 29.52], [-4.71, -4.66, 28.24], [-1.88, -4.66, 27.03], [-4.71, -4.66, 25.9], [-3.3, -3.33, 24.59], [-3.3, -5.99, 23.37], [-3.35, -3.31, 22.12], [-1.87, -4.65, 20.86], [-4.63, -4.67, 19.71], [-7.33, -4.61, 18.53]], "largest_force_eV_per_A": 0.063}, "run_times": ["structure search with the learned potential PET-MAD and D3 (84 atoms): 104 s on 16 vCPUs (AMD EPYC).", "r²SCAN+rVV10 relaxation of a slab in our DFT code, 3 runs (36 to 84 atoms): 49 to 956 s each on 16 vCPUs (AMD EPYC).", "r²SCAN+rVV10 single point of a slab in our DFT code, 3 runs (36 to 84 atoms): 18 to 308 s each on 16 vCPUs (AMD EPYC, Intel Xeon)."]}